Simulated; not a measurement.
{"series": "Ions by the loss of F from GaF₃₋ₙBrₙ, in the gas", "what_changes": "the number of F ligands that Br replaces, n", "about": "These values are gathered from the members' own records, and the series may have further members that aren't given here. A pair of members is compared in the methods that have both. The methods disagree on it if two put it in opposite orders, each by more than any stated margin, and it's otherwise too close to tell if one is within that margin. Signs are counted likewise. A percentage is null where the mean size is within the margin. Agreement between methods doesn't show that they're right.", "quantities": [{"quantity": "the threshold at 0 K of dissociative attachment, with the electron on what is lost, in eV", "methods_and_checks": ["A threshold is the least energy that an electron has to bring for the parts at rest, with no barrier or resonance calculated, and a negative one means that the step gives out energy. Single points in PySCF, in a triple-zeta basis with diffuse functions (quadruple zeta for CCSD(T)), on ωB97X-D3(BJ) structures, with a shared spin–orbit shift and, unless the value is vertical, zero-point energy. A member may never have been made. Each ion has the lowest form that any start reached. Other isomers weren't searched for, and may lie lower. Thresholds of attachment aren't checked against measurements."], "members": [{"member": "e⁻ + GaF3 → GaF2 + F⁻", "ωB97M-V": 1.74, "PBE0-D3(BJ)": 1.73, "r²SCAN-D4": 1.75, "B2GP-PLYP-D3(BJ)": 1.78, "CCSD(T)": 1.91}, {"member": "e⁻ + GaF2Br → GaFBr + F⁻", "ωB97M-V": 1.74, "PBE0-D3(BJ)": 1.72, "r²SCAN-D4": 1.76, "B2GP-PLYP-D3(BJ)": 1.77, "CCSD(T)": 1.9}, {"member": "e⁻ + GaFBr2 → GaBr2 + F⁻", "ωB97M-V": 1.74, "PBE0-D3(BJ)": 1.71, "r²SCAN-D4": 1.76, "B2GP-PLYP-D3(BJ)": 1.75, "CCSD(T)": 1.87}], "agreement": {"margin": 0.05, "all methods": {"on_each_member's_sign": {"agree": 3, "disagree": 0}, "on_each_pair's_order": {"agree": 0, "disagree": 0, "too_close_to_tell": 3}}, "PBE0-D3(BJ) against ωB97M-V": {"on_each_member's_sign": {"agree": 3, "disagree": 0}, "on_each_pair's_order": {"agree": 0, "disagree": 0, "too_close_to_tell": 3}, "mean_difference": -0.02, "mean_absolute_difference_as_percent_of_the_mean_size": 1.1, "mean_absolute_difference_in_changes_between_members_as_percent_of_their_mean_size": null}, "r²SCAN-D4 against ωB97M-V": {"on_each_member's_sign": {"agree": 3, "disagree": 0}, "on_each_pair's_order": {"agree": 0, "disagree": 0, "too_close_to_tell": 3}, "mean_difference": 0.0167, "mean_absolute_difference_as_percent_of_the_mean_size": 1.0, "mean_absolute_difference_in_changes_between_members_as_percent_of_their_mean_size": null}, "B2GP-PLYP-D3(BJ) against ωB97M-V": {"on_each_member's_sign": {"agree": 3, "disagree": 0}, "on_each_pair's_order": {"agree": 0, "disagree": 0, "too_close_to_tell": 3}, "mean_difference": 0.0267, "mean_absolute_difference_as_percent_of_the_mean_size": 1.5, "mean_absolute_difference_in_changes_between_members_as_percent_of_their_mean_size": null}, "CCSD(T) against ωB97M-V": {"on_each_member's_sign": {"agree": 3, "disagree": 0}, "on_each_pair's_order": {"agree": 0, "disagree": 0, "too_close_to_tell": 3}, "mean_difference": 0.153, "mean_absolute_difference_as_percent_of_the_mean_size": 8.8, "mean_absolute_difference_in_changes_between_members_as_percent_of_their_mean_size": null}}}, {"quantity": "the threshold at 0 K of dissociative ionisation, in eV", "methods_and_checks": ["A threshold is the least energy that an electron has to bring for the parts at rest, with no barrier or resonance calculated, and a negative one means that the step gives out energy. Single points in PySCF, in a triple-zeta basis with diffuse functions (quadruple zeta for CCSD(T)), on ωB97X-D3(BJ) structures, with a shared spin–orbit shift and, unless the value is vertical, zero-point energy. A member may never have been made. Each ion has the lowest form that any start reached. Other isomers weren't searched for, and may lie lower. The check that follows covers only the members that are marked as within it. On 16 measured thresholds of dissociative ionisation (of halomethanes, three hydrides and three carbonyls), ωB97M-V is off by a mean of 0.25 eV (2.1%), which passes the limit of 3% that was set beforehand, as do its trends."], "members": [{"member": "e⁻ + GaF3 → GaF2⁺ + F + 2 e⁻", "ωB97M-V": 14.33, "PBE0-D3(BJ)": 14.25, "r²SCAN-D4": 14.42, "B2GP-PLYP-D3(BJ)": 14.37, "CCSD(T)": 14.48}, {"member": "e⁻ + GaF2Br → GaFBr⁺ + F + 2 e⁻", "ωB97M-V": 13.51, "PBE0-D3(BJ)": 13.41, "r²SCAN-D4": 13.6, "B2GP-PLYP-D3(BJ)": 13.52, "CCSD(T)": 13.64}, {"member": "e⁻ + GaFBr2 → GaBr2⁺ + F + 2 e⁻", "ωB97M-V": 12.9, "PBE0-D3(BJ)": 12.79, "r²SCAN-D4": 12.99, "B2GP-PLYP-D3(BJ)": 12.88, "CCSD(T)": 13.01}], "agreement": {"margin": 0.05, "all methods": {"on_each_member's_sign": {"agree": 3, "disagree": 0}, "on_each_pair's_order": {"agree": 3, "disagree": 0}}, "PBE0-D3(BJ) against ωB97M-V": {"on_each_member's_sign": {"agree": 3, "disagree": 0}, "on_each_pair's_order": {"agree": 3, "disagree": 0}, "mean_difference": -0.0967, "mean_absolute_difference_as_percent_of_the_mean_size": 0.7, "mean_absolute_difference_in_changes_between_members_as_percent_of_their_mean_size": 2.1}, "r²SCAN-D4 against ωB97M-V": {"on_each_member's_sign": {"agree": 3, "disagree": 0}, "on_each_pair's_order": {"agree": 3, "disagree": 0}, "mean_difference": 0.09, "mean_absolute_difference_as_percent_of_the_mean_size": 0.7, "mean_absolute_difference_in_changes_between_members_as_percent_of_their_mean_size": 0.0}, "B2GP-PLYP-D3(BJ) against ωB97M-V": {"on_each_member's_sign": {"agree": 3, "disagree": 0}, "on_each_pair's_order": {"agree": 3, "disagree": 0}, "mean_difference": 0.01, "mean_absolute_difference_as_percent_of_the_mean_size": 0.2, "mean_absolute_difference_in_changes_between_members_as_percent_of_their_mean_size": 4.2}, "CCSD(T) against ωB97M-V": {"on_each_member's_sign": {"agree": 3, "disagree": 0}, "on_each_pair's_order": {"agree": 3, "disagree": 0}, "mean_difference": 0.13, "mean_absolute_difference_as_percent_of_the_mean_size": 1.0, "mean_absolute_difference_in_changes_between_members_as_percent_of_their_mean_size": 2.8}}}, {"quantity": "the threshold at 0 K of dissociative attachment, with the electron on what remains, in eV", "methods_and_checks": ["A threshold is the least energy that an electron has to bring for the parts at rest, with no barrier or resonance calculated, and a negative one means that the step gives out energy. Single points in PySCF, in a triple-zeta basis with diffuse functions (quadruple zeta for CCSD(T)), on ωB97X-D3(BJ) structures, with a shared spin–orbit shift and, unless the value is vertical, zero-point energy. A member may never have been made. Each ion has the lowest form that any start reached. Other isomers weren't searched for, and may lie lower. Thresholds of attachment aren't checked against measurements."], "members": [{"member": "e⁻ + GaF3 → GaF2⁻ + F", "ωB97M-V": 2.14, "PBE0-D3(BJ)": 2.16, "r²SCAN-D4": 2.27, "B2GP-PLYP-D3(BJ)": 2.3, "CCSD(T)": 2.35}, {"member": "e⁻ + GaF2Br → GaFBr⁻ + F", "ωB97M-V": 2.0, "PBE0-D3(BJ)": 2.0, "r²SCAN-D4": 2.13, "B2GP-PLYP-D3(BJ)": 2.14, "CCSD(T)": 2.17}, {"member": "e⁻ + GaFBr2 → GaBr2⁻ + F", "ωB97M-V": 1.92, "PBE0-D3(BJ)": 1.9, "r²SCAN-D4": 2.05, "B2GP-PLYP-D3(BJ)": 2.03, "CCSD(T)": 2.05}], "agreement": {"margin": 0.05, "all methods": {"on_each_member's_sign": {"agree": 3, "disagree": 0}, "on_each_pair's_order": {"agree": 3, "disagree": 0}}, "PBE0-D3(BJ) against ωB97M-V": {"on_each_member's_sign": {"agree": 3, "disagree": 0}, "on_each_pair's_order": {"agree": 3, "disagree": 0}, "mean_difference": 0.0, "mean_absolute_difference_as_percent_of_the_mean_size": 0.7, "mean_absolute_difference_in_changes_between_members_as_percent_of_their_mean_size": 18.2}, "r²SCAN-D4 against ωB97M-V": {"on_each_member's_sign": {"agree": 3, "disagree": 0}, "on_each_pair's_order": {"agree": 3, "disagree": 0}, "mean_difference": 0.13, "mean_absolute_difference_as_percent_of_the_mean_size": 6.4, "mean_absolute_difference_in_changes_between_members_as_percent_of_their_mean_size": 0.0}, "B2GP-PLYP-D3(BJ) against ωB97M-V": {"on_each_member's_sign": {"agree": 3, "disagree": 0}, "on_each_pair's_order": {"agree": 3, "disagree": 0}, "mean_difference": 0.137, "mean_absolute_difference_as_percent_of_the_mean_size": 6.8, "mean_absolute_difference_in_changes_between_members_as_percent_of_their_mean_size": 22.7}, "CCSD(T) against ωB97M-V": {"on_each_member's_sign": {"agree": 3, "disagree": 0}, "on_each_pair's_order": {"agree": 3, "disagree": 0}, "mean_difference": 0.17, "mean_absolute_difference_as_percent_of_the_mean_size": 8.4, "mean_absolute_difference_in_changes_between_members_as_percent_of_their_mean_size": 36.4}}}]}